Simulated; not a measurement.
{"series": "A molecule breaks one of a surface atom's bonds (the etchant: HF; the proton's relay: none; the surface: β-Si₃N₄(0001) with 6.0 NH₂ and 6.0 NH per nm²; the site: 1; the bond: to NH₂; the atom's end groups: (NH₂); the atom's bonds to the solid: 3)", "what_changes": "the reacting element", "about": "These values are gathered from the members' own records, and the series may have further members that aren't given here. A pair of members is compared in the methods that have both. The methods disagree on it if two put it in opposite orders, each by more than any stated margin, and it's otherwise too close to tell if one is within that margin. Signs are counted likewise. A percentage is null where the mean size is within the margin. Agreement between methods doesn't show that they're right.", "quantities": [{"quantity": "the barrier from the lowest earlier minimum on the surface to the saddle, in eV", "methods_and_checks": ["Plane-wave PAW DFT on slabs in VASP 6.6.1, with no zero-point terms. A learned potential proposed the structures, r²SCAN+rVV10 converged them, and any other method is a single point on those. Where 17 saddles from the same search were set against experiments, mostly for small molecules on silicon and metals, r²SCAN+rVV10's energy from the gas was off by 0.38 eV on average (70% of their mean size), and too low in 16. Against seven measured activation energies of eliminations from silanes, halodisilanes and germanes in the gas, r²SCAN+rVV10 with zero-point terms was off by 0.18 eV on average (8%), and missed our mark on the changes between like reactions (0.28 eV off, or about 100% of their mean size). On those molecules ωB97M-V (7%) and CCSD(T) (5%) met our marks. The highest step of one atom's removal didn't predict the measured activation energies of eight whole etches of Si and SiO₂, and missed our mark. Three of those, all by halogens or their atoms, had a stage for which no path to a stable product was found, and the other five were off by 0.8 eV on average (about 80%). These checks, and any counts of repeated searches, are from calculations in our DFT code, another code. The quickest 26 of 28 steps that were searched afresh in both codes had the same sort of outcome, though in one a search found only a part of the path. Their r²SCAN+rVV10 barriers and other energies differed by a mean 0.018 eV (under 2%), and by at most 0.05 eV but for two reaction energies (0.13 and 0.28 eV), whose searches probably found different products. The other 2 weren't compared. RPBE has no dispersion term, so can put a state that dispersion binds, as it does a large adsorbed molecule, far too high. The methods' agreement is therefore also counted without it. A value “on a cluster” is a hybrid's on the slab, corrected to the named method on a cluster that is cut from it, and so isn't independent of that hybrid's."], "members": [{"member": "Ge", "note": "Only a later part of the step has a saddle."}, {"member": "Hf", "note": "Only a later part of the step has a saddle. In its adsorbed complex a proton is shared or has passed to a base."}, {"member": "Sn", "note": "Its own record lists a doubt.", "r²SCAN+rVV10": 0.27, "CCSD(T) on a cluster": 0.36, "HSE06-D3(BJ)": 0.35, "rev-vdW-DF2": 0.29, "RPBE": 0.34, "ωB97M-V on a cluster": 0.28}, {"member": "Ti", "note": "Only a later part of the step has a saddle. In its adsorbed complex a proton is shared or has passed to a base."}, {"member": "Zr", "note": "Its own record lists a doubt. Its path starts with one bond already parted, for which no saddle was located. Its saddle is very loose, or another motion's.", "r²SCAN+rVV10": 0.3, "HSE06-D3(BJ)": 0.25, "rev-vdW-DF2": 0.28, "RPBE": 0.19, "ωB97M-V on a cluster": 0.31}], "agreement": {"margin": 0.03, "all methods but CCSD(T) on a cluster and RPBE and ωB97M-V on a cluster": {"on_each_member's_sign": {"agree": 2, "disagree": 0}, "on_each_pair's_order": {"agree": 0, "disagree": 0, "too_close_to_tell": 1}}, "all methods": {"on_each_member's_sign": {"agree": 2, "disagree": 0}, "on_each_pair's_order": {"agree": 0, "disagree": 0, "too_close_to_tell": 1}}, "HSE06-D3(BJ) against r²SCAN+rVV10": {"on_each_member's_sign": {"agree": 2, "disagree": 0}, "on_each_pair's_order": {"agree": 0, "disagree": 0, "too_close_to_tell": 1}, "mean_difference": 0.015, "mean_absolute_difference_as_percent_of_the_mean_size": 22.8, "mean_absolute_difference_in_changes_between_members_as_percent_of_their_mean_size": null}, "rev-vdW-DF2 against r²SCAN+rVV10": {"on_each_member's_sign": {"agree": 2, "disagree": 0}, "on_each_pair's_order": {"agree": 0, "disagree": 0, "too_close_to_tell": 1}, "mean_difference": 0.0, "mean_absolute_difference_as_percent_of_the_mean_size": 7.0, "mean_absolute_difference_in_changes_between_members_as_percent_of_their_mean_size": null}, "RPBE against r²SCAN+rVV10": {"on_each_member's_sign": {"agree": 2, "disagree": 0}, "on_each_pair's_order": {"agree": 0, "disagree": 0, "too_close_to_tell": 1}, "mean_difference": -0.02, "mean_absolute_difference_as_percent_of_the_mean_size": 31.6, "mean_absolute_difference_in_changes_between_members_as_percent_of_their_mean_size": null}, "ωB97M-V on a cluster against r²SCAN+rVV10": {"on_each_member's_sign": {"agree": 2, "disagree": 0}, "on_each_pair's_order": {"agree": 0, "disagree": 0, "too_close_to_tell": 1}, "mean_difference": 0.01, "mean_absolute_difference_as_percent_of_the_mean_size": 3.5, "mean_absolute_difference_in_changes_between_members_as_percent_of_their_mean_size": null}}}, {"quantity": "the largest rise on the whole way from the reactants to the products, any desorption included, in eV", "methods_and_checks": ["Plane-wave PAW DFT on slabs in VASP 6.6.1, with no zero-point terms. A learned potential proposed the structures, r²SCAN+rVV10 converged them, and any other method is a single point on those. Where 17 saddles from the same search were set against experiments, mostly for small molecules on silicon and metals, r²SCAN+rVV10's energy from the gas was off by 0.38 eV on average (70% of their mean size), and too low in 16. Against seven measured activation energies of eliminations from silanes, halodisilanes and germanes in the gas, r²SCAN+rVV10 with zero-point terms was off by 0.18 eV on average (8%), and missed our mark on the changes between like reactions (0.28 eV off, or about 100% of their mean size). On those molecules ωB97M-V (7%) and CCSD(T) (5%) met our marks. The highest step of one atom's removal didn't predict the measured activation energies of eight whole etches of Si and SiO₂, and missed our mark. Three of those, all by halogens or their atoms, had a stage for which no path to a stable product was found, and the other five were off by 0.8 eV on average (about 80%). These checks, and any counts of repeated searches, are from calculations in our DFT code, another code. The quickest 26 of 28 steps that were searched afresh in both codes had the same sort of outcome, though in one a search found only a part of the path. Their r²SCAN+rVV10 barriers and other energies differed by a mean 0.018 eV (under 2%), and by at most 0.05 eV but for two reaction energies (0.13 and 0.28 eV), whose searches probably found different products. The other 2 weren't compared. RPBE has no dispersion term, so can put a state that dispersion binds, as it does a large adsorbed molecule, far too high. The methods' agreement is therefore also counted without it. A value “on a cluster” is a hybrid's on the slab, corrected to the named method on a cluster that is cut from it, and so isn't independent of that hybrid's."], "members": [{"member": "Ge", "note": "Only a later part of the step has a saddle."}, {"member": "Hf", "note": "Only a later part of the step has a saddle. In its adsorbed complex a proton is shared or has passed to a base."}, {"member": "Sn", "note": "Its own record lists a doubt.", "r²SCAN+rVV10": 0.27, "CCSD(T) on a cluster": 0.36, "HSE06-D3(BJ)": 0.35, "rev-vdW-DF2": 0.29, "RPBE": 0.34, "ωB97M-V on a cluster": 0.28}, {"member": "Ti", "note": "Only a later part of the step has a saddle. In its adsorbed complex a proton is shared or has passed to a base."}, {"member": "Zr", "note": "Its own record lists a doubt. Its path starts with one bond already parted, for which no saddle was located.", "r²SCAN+rVV10": 0.59, "HSE06-D3(BJ)": 0.48, "rev-vdW-DF2": 0.5, "RPBE": 0.19, "ωB97M-V on a cluster": 0.52}], "agreement": {"margin": 0.03, "all methods but CCSD(T) on a cluster and RPBE and ωB97M-V on a cluster": {"on_each_member's_sign": {"agree": 2, "disagree": 0}, "on_each_pair's_order": {"agree": 1, "disagree": 0}}, "all methods": {"on_each_member's_sign": {"agree": 2, "disagree": 0}, "on_each_pair's_order": {"agree": 0, "disagree": 1}}, "HSE06-D3(BJ) against r²SCAN+rVV10": {"on_each_member's_sign": {"agree": 2, "disagree": 0}, "on_each_pair's_order": {"agree": 1, "disagree": 0}, "mean_difference": -0.015, "mean_absolute_difference_as_percent_of_the_mean_size": 22.1, "mean_absolute_difference_in_changes_between_members_as_percent_of_their_mean_size": 59.4}, "rev-vdW-DF2 against r²SCAN+rVV10": {"on_each_member's_sign": {"agree": 2, "disagree": 0}, "on_each_pair's_order": {"agree": 1, "disagree": 0}, "mean_difference": -0.035, "mean_absolute_difference_as_percent_of_the_mean_size": 12.8, "mean_absolute_difference_in_changes_between_members_as_percent_of_their_mean_size": 34.4}, "RPBE against r²SCAN+rVV10": {"on_each_member's_sign": {"agree": 2, "disagree": 0}, "on_each_pair's_order": {"agree": 0, "disagree": 1}, "mean_difference": -0.165, "mean_absolute_difference_as_percent_of_the_mean_size": 54.7, "mean_absolute_difference_in_changes_between_members_as_percent_of_their_mean_size": 146.9}, "ωB97M-V on a cluster against r²SCAN+rVV10": {"on_each_member's_sign": {"agree": 2, "disagree": 0}, "on_each_pair's_order": {"agree": 1, "disagree": 0}, "mean_difference": -0.03, "mean_absolute_difference_as_percent_of_the_mean_size": 9.3, "mean_absolute_difference_in_changes_between_members_as_percent_of_their_mean_size": 25.0}}}, {"quantity": "the saddle's energy from the gas, in eV", "methods_and_checks": ["Plane-wave PAW DFT on slabs in VASP 6.6.1, with no zero-point terms. A learned potential proposed the structures, r²SCAN+rVV10 converged them, and any other method is a single point on those. Where 17 saddles from the same search were set against experiments, mostly for small molecules on silicon and metals, r²SCAN+rVV10's energy from the gas was off by 0.38 eV on average (70% of their mean size), and too low in 16. Against seven measured activation energies of eliminations from silanes, halodisilanes and germanes in the gas, r²SCAN+rVV10 with zero-point terms was off by 0.18 eV on average (8%), and missed our mark on the changes between like reactions (0.28 eV off, or about 100% of their mean size). On those molecules ωB97M-V (7%) and CCSD(T) (5%) met our marks. The highest step of one atom's removal didn't predict the measured activation energies of eight whole etches of Si and SiO₂, and missed our mark. Three of those, all by halogens or their atoms, had a stage for which no path to a stable product was found, and the other five were off by 0.8 eV on average (about 80%). These checks, and any counts of repeated searches, are from calculations in our DFT code, another code. The quickest 26 of 28 steps that were searched afresh in both codes had the same sort of outcome, though in one a search found only a part of the path. Their r²SCAN+rVV10 barriers and other energies differed by a mean 0.018 eV (under 2%), and by at most 0.05 eV but for two reaction energies (0.13 and 0.28 eV), whose searches probably found different products. The other 2 weren't compared. RPBE has no dispersion term, so can put a state that dispersion binds, as it does a large adsorbed molecule, far too high. The methods' agreement is therefore also counted without it. A value “on a cluster” is a hybrid's on the slab, corrected to the named method on a cluster that is cut from it, and so isn't independent of that hybrid's."], "members": [{"member": "Ge", "note": "Only a later part of the step has a saddle."}, {"member": "Hf", "note": "Only a later part of the step has a saddle. In its adsorbed complex a proton is shared or has passed to a base."}, {"member": "Sn", "note": "Its own record lists a doubt.", "r²SCAN+rVV10": -0.63, "CCSD(T) on a cluster": -0.34, "HSE06-D3(BJ)": -0.49, "rev-vdW-DF2": -0.56, "RPBE": -0.23, "ωB97M-V on a cluster": -0.47}, {"member": "Ti", "note": "Only a later part of the step has a saddle. In its adsorbed complex a proton is shared or has passed to a base."}, {"member": "Zr", "note": "Its own record lists a doubt. Its path starts with one bond already parted, for which no saddle was located. Its saddle is very loose, or another motion's.", "r²SCAN+rVV10": -1.71, "HSE06-D3(BJ)": -1.57, "rev-vdW-DF2": -1.59, "RPBE": -1.31, "ωB97M-V on a cluster": -1.59}], "agreement": {"margin": 0.03, "all methods but CCSD(T) on a cluster and RPBE and ωB97M-V on a cluster": {"on_each_member's_sign": {"agree": 2, "disagree": 0}, "on_each_pair's_order": {"agree": 1, "disagree": 0}}, "all methods": {"on_each_member's_sign": {"agree": 2, "disagree": 0}, "on_each_pair's_order": {"agree": 1, "disagree": 0}}, "HSE06-D3(BJ) against r²SCAN+rVV10": {"on_each_member's_sign": {"agree": 2, "disagree": 0}, "on_each_pair's_order": {"agree": 1, "disagree": 0}, "mean_difference": 0.14, "mean_absolute_difference_as_percent_of_the_mean_size": 12.0, "mean_absolute_difference_in_changes_between_members_as_percent_of_their_mean_size": 0.0}, "rev-vdW-DF2 against r²SCAN+rVV10": {"on_each_member's_sign": {"agree": 2, "disagree": 0}, "on_each_pair's_order": {"agree": 1, "disagree": 0}, "mean_difference": 0.095, "mean_absolute_difference_as_percent_of_the_mean_size": 8.1, "mean_absolute_difference_in_changes_between_members_as_percent_of_their_mean_size": 4.6}, "RPBE against r²SCAN+rVV10": {"on_each_member's_sign": {"agree": 2, "disagree": 0}, "on_each_pair's_order": {"agree": 1, "disagree": 0}, "mean_difference": 0.4, "mean_absolute_difference_as_percent_of_the_mean_size": 34.2, "mean_absolute_difference_in_changes_between_members_as_percent_of_their_mean_size": 0.0}, "ωB97M-V on a cluster against r²SCAN+rVV10": {"on_each_member's_sign": {"agree": 2, "disagree": 0}, "on_each_pair's_order": {"agree": 1, "disagree": 0}, "mean_difference": 0.14, "mean_absolute_difference_as_percent_of_the_mean_size": 12.0, "mean_absolute_difference_in_changes_between_members_as_percent_of_their_mean_size": 3.7}}}, {"quantity": "the adsorption energy, in eV", "methods_and_checks": ["Plane-wave PAW DFT on slabs in VASP 6.6.1, with no zero-point terms. A learned potential proposed the structures, r²SCAN+rVV10 converged them, and any other method is a single point on those. Where 17 saddles from the same search were set against experiments, mostly for small molecules on silicon and metals, r²SCAN+rVV10's energy from the gas was off by 0.38 eV on average (70% of their mean size), and too low in 16. Against seven measured activation energies of eliminations from silanes, halodisilanes and germanes in the gas, r²SCAN+rVV10 with zero-point terms was off by 0.18 eV on average (8%), and missed our mark on the changes between like reactions (0.28 eV off, or about 100% of their mean size). On those molecules ωB97M-V (7%) and CCSD(T) (5%) met our marks. The highest step of one atom's removal didn't predict the measured activation energies of eight whole etches of Si and SiO₂, and missed our mark. Three of those, all by halogens or their atoms, had a stage for which no path to a stable product was found, and the other five were off by 0.8 eV on average (about 80%). These checks, and any counts of repeated searches, are from calculations in our DFT code, another code. The quickest 26 of 28 steps that were searched afresh in both codes had the same sort of outcome, though in one a search found only a part of the path. Their r²SCAN+rVV10 barriers and other energies differed by a mean 0.018 eV (under 2%), and by at most 0.05 eV but for two reaction energies (0.13 and 0.28 eV), whose searches probably found different products. The other 2 weren't compared. RPBE has no dispersion term, so can put a state that dispersion binds, as it does a large adsorbed molecule, far too high. The methods' agreement is therefore also counted without it. A value “on a cluster” is a hybrid's on the slab, corrected to the named method on a cluster that is cut from it, and so isn't independent of that hybrid's."], "members": [{"member": "Ge", "note": "Its own record lists a doubt. Its path starts with one bond already parted, for which no saddle was located.", "r²SCAN+rVV10": -0.81, "CCSD(T) on a cluster": -0.63, "HSE06-D3(BJ)": -0.74, "rev-vdW-DF2": -0.75, "RPBE": -0.52, "ωB97M-V on a cluster": -0.67}, {"member": "Hf", "note": "Its own record lists a doubt. Its path starts with one bond already parted, for which no saddle was located. In its adsorbed complex a proton is shared or has passed to a base.", "r²SCAN+rVV10": -1.13, "HSE06-D3(BJ)": -1.0, "rev-vdW-DF2": -1.09, "RPBE": -0.65, "ωB97M-V on a cluster": -0.95}, {"member": "Sn", "note": "Its own record lists a doubt.", "r²SCAN+rVV10": -0.9, "CCSD(T) on a cluster": -0.71, "HSE06-D3(BJ)": -0.84, "rev-vdW-DF2": -0.85, "RPBE": -0.57, "ωB97M-V on a cluster": -0.76}, {"member": "Ti", "note": "Its own record lists a doubt. Its path starts with one bond already parted, for which no saddle was located. In its adsorbed complex a proton is shared or has passed to a base.", "r²SCAN+rVV10": -1.17, "CCSD(T) on a cluster": -0.9, "HSE06-D3(BJ)": -1.01, "rev-vdW-DF2": -1.14, "RPBE": -0.72, "ωB97M-V on a cluster": -0.95}], "agreement": {"margin": 0.03, "all methods but CCSD(T) on a cluster and RPBE and ωB97M-V on a cluster": {"on_each_member's_sign": {"agree": 4, "disagree": 0}, "on_each_pair's_order": {"agree": 5, "disagree": 0, "too_close_to_tell": 1}}, "all methods": {"on_each_member's_sign": {"agree": 4, "disagree": 0}, "on_each_pair's_order": {"agree": 5, "disagree": 0, "too_close_to_tell": 1}}, "HSE06-D3(BJ) against r²SCAN+rVV10": {"on_each_member's_sign": {"agree": 4, "disagree": 0}, "on_each_pair's_order": {"agree": 5, "disagree": 0, "too_close_to_tell": 1}, "mean_difference": 0.105, "mean_absolute_difference_as_percent_of_the_mean_size": 10.5, "mean_absolute_difference_in_changes_between_members_as_percent_of_their_mean_size": 27.5}, "rev-vdW-DF2 against r²SCAN+rVV10": {"on_each_member's_sign": {"agree": 4, "disagree": 0}, "on_each_pair's_order": {"agree": 6, "disagree": 0}, "mean_difference": 0.045, "mean_absolute_difference_as_percent_of_the_mean_size": 4.5, "mean_absolute_difference_in_changes_between_members_as_percent_of_their_mean_size": 7.6}, "RPBE against r²SCAN+rVV10": {"on_each_member's_sign": {"agree": 4, "disagree": 0}, "on_each_pair's_order": {"agree": 6, "disagree": 0}, "mean_difference": 0.387, "mean_absolute_difference_as_percent_of_the_mean_size": 38.7, "mean_absolute_difference_in_changes_between_members_as_percent_of_their_mean_size": 52.7}, "ωB97M-V on a cluster against r²SCAN+rVV10": {"on_each_member's_sign": {"agree": 4, "disagree": 0}, "on_each_pair's_order": {"agree": 5, "disagree": 0, "too_close_to_tell": 1}, "mean_difference": 0.17, "mean_absolute_difference_as_percent_of_the_mean_size": 17.0, "mean_absolute_difference_in_changes_between_members_as_percent_of_their_mean_size": 21.4}, "CCSD(T) on a cluster against r²SCAN+rVV10": {"on_each_member's_sign": {"agree": 3, "disagree": 0}, "on_each_pair's_order": {"agree": 3, "disagree": 0}, "mean_difference": 0.213, "mean_absolute_difference_as_percent_of_the_mean_size": 22.2, "mean_absolute_difference_in_changes_between_members_as_percent_of_their_mean_size": 25.0}}}, {"quantity": "the reaction energy, in eV", "methods_and_checks": ["Plane-wave PAW DFT on slabs in VASP 6.6.1, with no zero-point terms. A learned potential proposed the structures, r²SCAN+rVV10 converged them, and any other method is a single point on those. Where 17 saddles from the same search were set against experiments, mostly for small molecules on silicon and metals, r²SCAN+rVV10's energy from the gas was off by 0.38 eV on average (70% of their mean size), and too low in 16. Against seven measured activation energies of eliminations from silanes, halodisilanes and germanes in the gas, r²SCAN+rVV10 with zero-point terms was off by 0.18 eV on average (8%), and missed our mark on the changes between like reactions (0.28 eV off, or about 100% of their mean size). On those molecules ωB97M-V (7%) and CCSD(T) (5%) met our marks. The highest step of one atom's removal didn't predict the measured activation energies of eight whole etches of Si and SiO₂, and missed our mark. Three of those, all by halogens or their atoms, had a stage for which no path to a stable product was found, and the other five were off by 0.8 eV on average (about 80%). These checks, and any counts of repeated searches, are from calculations in our DFT code, another code. The quickest 26 of 28 steps that were searched afresh in both codes had the same sort of outcome, though in one a search found only a part of the path. Their r²SCAN+rVV10 barriers and other energies differed by a mean 0.018 eV (under 2%), and by at most 0.05 eV but for two reaction energies (0.13 and 0.28 eV), whose searches probably found different products. The other 2 weren't compared. RPBE has no dispersion term, so can put a state that dispersion binds, as it does a large adsorbed molecule, far too high. The methods' agreement is therefore also counted without it. A value “on a cluster” is a hybrid's on the slab, corrected to the named method on a cluster that is cut from it, and so isn't independent of that hybrid's."], "members": [{"member": "Ge", "note": "Its own record lists a doubt.", "r²SCAN+rVV10": -0.65, "CCSD(T) on a cluster": -0.52, "HSE06-D3(BJ)": -0.53, "rev-vdW-DF2": -0.59, "RPBE": -0.8, "ωB97M-V on a cluster": -0.57}, {"member": "Hf", "note": "Its own record lists a doubt. In its adsorbed complex a proton is shared or has passed to a base.", "r²SCAN+rVV10": -1.38, "HSE06-D3(BJ)": -1.3, "rev-vdW-DF2": -1.34, "RPBE": -1.49, "ωB97M-V on a cluster": -1.33}, {"member": "Sn", "note": "Its own record lists a doubt.", "r²SCAN+rVV10": -0.67, "CCSD(T) on a cluster": -0.53, "HSE06-D3(BJ)": -0.56, "rev-vdW-DF2": -0.62, "RPBE": -0.82, "ωB97M-V on a cluster": -0.59}, {"member": "Ti", "note": "Its own record lists a doubt. In its adsorbed complex a proton is shared or has passed to a base.", "r²SCAN+rVV10": -1.36, "CCSD(T) on a cluster": -1.22, "HSE06-D3(BJ)": -1.25, "rev-vdW-DF2": -1.3, "RPBE": -1.47, "ωB97M-V on a cluster": -1.29}, {"member": "Zr", "note": "Its own record lists a doubt.", "r²SCAN+rVV10": -1.42, "HSE06-D3(BJ)": -1.34, "rev-vdW-DF2": -1.38, "RPBE": -1.52, "ωB97M-V on a cluster": -1.38}], "agreement": {"margin": 0.03, "all methods but CCSD(T) on a cluster and RPBE and ωB97M-V on a cluster": {"on_each_member's_sign": {"agree": 5, "disagree": 0}, "on_each_pair's_order": {"agree": 8, "disagree": 0, "too_close_to_tell": 2}}, "all methods": {"on_each_member's_sign": {"agree": 5, "disagree": 0}, "on_each_pair's_order": {"agree": 7, "disagree": 0, "too_close_to_tell": 3}}, "HSE06-D3(BJ) against r²SCAN+rVV10": {"on_each_member's_sign": {"agree": 5, "disagree": 0}, "on_each_pair's_order": {"agree": 8, "disagree": 0, "too_close_to_tell": 2}, "mean_difference": 0.1, "mean_absolute_difference_as_percent_of_the_mean_size": 9.1, "mean_absolute_difference_in_changes_between_members_as_percent_of_their_mean_size": 4.9}, "rev-vdW-DF2 against r²SCAN+rVV10": {"on_each_member's_sign": {"agree": 5, "disagree": 0}, "on_each_pair's_order": {"agree": 8, "disagree": 0, "too_close_to_tell": 2}, "mean_difference": 0.05, "mean_absolute_difference_as_percent_of_the_mean_size": 4.6, "mean_absolute_difference_in_changes_between_members_as_percent_of_their_mean_size": 2.7}, "RPBE against r²SCAN+rVV10": {"on_each_member's_sign": {"agree": 5, "disagree": 0}, "on_each_pair's_order": {"agree": 7, "disagree": 0, "too_close_to_tell": 3}, "mean_difference": -0.124, "mean_absolute_difference_as_percent_of_the_mean_size": 11.3, "mean_absolute_difference_in_changes_between_members_as_percent_of_their_mean_size": 6.2}, "ωB97M-V on a cluster against r²SCAN+rVV10": {"on_each_member's_sign": {"agree": 5, "disagree": 0}, "on_each_pair's_order": {"agree": 8, "disagree": 0, "too_close_to_tell": 2}, "mean_difference": 0.064, "mean_absolute_difference_as_percent_of_the_mean_size": 5.8, "mean_absolute_difference_in_changes_between_members_as_percent_of_their_mean_size": 4.9}, "CCSD(T) on a cluster against r²SCAN+rVV10": {"on_each_member's_sign": {"agree": 3, "disagree": 0}, "on_each_pair's_order": {"agree": 2, "disagree": 0, "too_close_to_tell": 1}, "mean_difference": 0.137, "mean_absolute_difference_as_percent_of_the_mean_size": 15.3, "mean_absolute_difference_in_changes_between_members_as_percent_of_their_mean_size": 1.4}}}]}